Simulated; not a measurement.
{"formula": "Ba4Cu", "space_group": "Cmce", "property": "magnetic ground state among collinear orders", "method": {"name": "r²SCAN+rVV10", "program": "dft", "known_error": "On metals with no moment on V to Ni or in an f shell in our tests, it told rightly whether a magnet has a net moment or is an antiferromagnet in 4 of 7, gave moments to 7 of 18 that have no magnetic order, and made weak magnets' moments several times too large. Its competing phases and elements may have used one too. Put on one zero, their energies agreed within 0.13 meV per atom in nine of ten, but about one magnetic run in fifty ended in another state."}, "notes": ["The moments are spins alone, and a site's is that within a sphere whose radius is about 0.4 of its atom's shortest bond.", "A label such as Ba1 counts that element's sites, in the structure's order.", "The polarisation is averaged over about 0.1 eV.", "r²SCAN+rVV10 can give a metal moments that are too large, or that the real one lacks, and can choose the wrong order."], "caution": "Some of these results are doubtful; see the notes after them.", "structure": {"cell": {"a": 9.191, "b": 15.889, "c": 7.351}, "sites": [["Ba", "8e", 0.25, 0.0843, 0.25], ["Ba", "8f", 0, 0.1647, 0.7441], ["Cu", "4a", 0, 0, 0]], "relaxed_in": "r²SCAN+rVV10", "starting_structure": "a calculated one from the Alexandria database"}, "values": {"magnetic_order": "ferromagnetic", "kind_of_order_is_decided_in_this_method": true, "net_moment_μB_per_formula_unit": 0.57, "magnetisation_T": 0.025, "site_moments_μB": {"Ba1": 0.05, "Cu": 0.07}, "spin_polarisation_at_fermi_level_percent": 23, "list_of_orders": [{"order": "parallel spins", "energy_meV_per_magnetic_atom": 0}, {"order": "parallel spins with another filling of the orbitals", "energy_meV_per_magnetic_atom": 80}, {"order": "no moments", "energy_meV_per_magnetic_atom": 188}]}, "ground_state": {"method": "r²SCAN+rVV10", "program": "dft", "energy_above_hull_meV_per_atom": null}, "notes_on_the_results": {"notes": ["By their coarse meshes of k-points, the list's energies can be several meV off.", "This is the lowest state found from six collinear starts. The list's distances and energies, per Cu, are from rougher runs with fewer k-points, on the structure relaxed from parallel spins. With the two compared states relaxed and with the full k-points, the best other state lies 164 meV per Cu higher. Most of the moment lies outside the spheres of the atoms that count as magnetic, so these energies aren't couplings between those atoms' spins."]}}